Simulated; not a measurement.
{"step": "Al(CH3)2BrCl* + TaBr4* → Ta(CH3)Br4* + Al(CH3)BrCl*", "face": "Al₃Ta(110)", "about": "Part of a network of reactions for the thermal atomic layer deposition of Al3Ta on itself. The slab was cut from the crystal at rev-vdW-DF2's lattice (a = 3.846, c = 8.550 Å), and is 8.1 Å thick, with its lowest 57% of atoms held and Al outermost. In rev-vdW-DF2 it had the lowest surface energy of 23 endings of 9 low-index faces that aren't polar, each in its smallest cell, at chemical potentials midway between those of the film's equilibria with its two neighbouring solids. In rev-vdW-DF2's tests of this slab with Cl, CO and an adatom, a finer k-mesh than the energies' moved an energy of adsorption by up to 0.01 eV (0.7%), a wider cell (where the site was the same) by 0.01 eV (0.6%), and more held layers by 0.04 eV (2.3%), where the percentages are of those energies' mean size.", "method": "Plane-wave PAW DFT in our DFT code. rev-vdW-DF2 made the structures and vibrations, from starts that learned potentials proposed, and r²SCAN+rVV10, optB88-vdW and RPBE are single points on those structures. optB88-vdW is close kin to rev-vdW-DF2, so their agreement shows little, and RPBE has no dispersion, so it binds large fragments too weakly. A star marks what is adsorbed. Each fragment is alone in its cell on a clean face, where a film that grows is crowded and rough. Energies are electronic, with no zero-point energy unless they say so. The slab is Al88Ta24, with its lowest 64 atoms held, in a cell of 1.86 nm² by 25 Å, with a dipole correction. Its k-mesh is 2×2 shifted for structures and 3×3 shifted for energies, which are extrapolated from a Gaussian smearing of 0.2 eV. Each energy had a search for lower electronic states. rev-vdW-DF2's also tested for a magnet, and the other methods have spin only where it found one. Wavenumbers are with the slab held still, so by the reduced mass the stretch of a bond to one of its atoms is too low, by up to about half where that atom is much the lighter. Reactants and products are each at their lowest found, and apart, from runs that aren't among those timed here. Atoms count as bonded within 1.22 times the sum of their covalent radii plus 0.1 Å, and hollows of different stacking aren't told apart.", "search": "The learned potential PET-MAD began 36 scans and 80 guesses with the bonds half made, and refined the lowest, which it also tried at 24 other places. Another learned potential climbed from 32 copies of the lowest tops. DFT tried 1 of the lowest paths, and a lower one may exist. Moves between sites and conformers are taken to be faster than the step. One calculator jumped between all these structures, which is the likely cause of any warning on its trajectory's energy.", "known_errors": ["Against 15 barriers of small molecules on Ru, Rh, Ir and NiAl, derived from measurements (three are those of functionals that match molecular beams, one of them RPBE), the mean absolute error was 0.41 eV (46% of the mean size) in rev-vdW-DF2, 0.50 (55%) in r²SCAN+rVV10, 0.35 (39%) in optB88-vdW and 0.16 (18%) in RPBE. On average rev-vdW-DF2 put the 7 from the gas 0.56 eV (77%) too low, the 5 splittings on the surface 0.29 eV (31%) too low and the 3 recombinations 0.28 eV (22%) too high. In rev-vdW-DF2, 29 differences between them of over 0.2 eV (0.87 on average) were 58% off, and 86% had the right sign. So rev-vdW-DF2 missed our pass mark (0.2 eV and 25%, with differences under 50% off and 85% right in sign). RPBE met it. Trends between faces are barely tested. No measured case had a halogen, a precursor or a large ligand, or was on Mo or a silicide.", "In all 26 whole reactions that were checked against tabulated enthalpies (of metal halides, carbonyls and RuO₄), all four methods put the way from the gaseous precursor to the film too far uphill, by a mean 1.6 to 1.9 eV a molecule (47% to 57% of the mean size). Their spread doesn't show this error, and how it's shared among the steps is unknown.", "A random 162 steps were searched again on PET-MAD alone, about three times as hard and from another seed. In rev-vdW-DF2 its top was over 0.1 eV lower (about 14% of a typical barrier) in 24, and that much higher in 11. Only 10 of the lower ones were converged saddles that lead to the products, and those were at most 0.5 eV lower.", "As a test of the program alone, VASP made r²SCAN+rVV10 single points on the same structures for 1099 steps of smaller fragments without spin. Its barriers differed from our DFT code's by a mean 0.004 eV (0.6% of their mean size), and by at most 0.03."], "outcome": "On the lowest proposed path DFT couldn't converge this step's saddle, so the barrier is only an estimate, which may be too high or too low. The top is no stationary point: DFT relaxed it with its reacting coordinates held where PET-MAD's path was highest, and with springs on any other bond within the adsorbate that was about to part. ", "reaction_energy_eV": {"rev-vdW-DF2": 0.51, "r²SCAN+rVV10": 0.25, "optB88-vdW": 0.61, "RPBE": 0.71, "range": "0.46 eV, 88% of their mean size (0.36 eV without RPBE)", "signs": "agree"}, "in_rev-vdW-DF2": {"apart": {"Al(CH3)2BrCl*": "Br to 1 Al; Cl to 1 Al", "TaBr4*": "Ta to 4 Al and 1 Ta; Br to 1 Al (×4)", "Al(CH3)BrCl*": "Al to 4 Al and 1 Ta; Br to 1 Al; Cl to 1 Al", "Ta(CH3)Br4*": "Ta to 4 Al and 1 Ta; Br to 1 Al (×4)"}, "at_the_top": {"bonds_to_the_slab_Å": {"Al1–Ta(s)": [2.88], "Al1–Al(s)": [2.95, 3.08, 3.16], "Br2–Al(s)": [2.52, 2.85], "Cl11–Al(s)": [2.36, 2.72], "Ta12–Al(s)": [2.81, 3.03, 3.4], "Ta12–Ta(s)": [3.12], "Br13–Al(s)": [2.44], "Br15–Al(s)": [2.5], "Br16–Al(s)": [2.44]}, "own_bonds_Å": {"Al1–Br2": 2.89, "Al1–C3": 1.98, "Al1–C7": 2.26, "Al1–Cl11": 2.71, "C7–Ta12": 2.45, "Ta12–Br13": 2.76, "Ta12–Br14": 2.58, "Ta12–Br15": 2.83, "Ta12–Br16": 2.76}, "bader_charge_e": -2.74, "bader_charges_e": {"Al1": 1.54, "Br2": -0.78, "C3": -0.69, "C7": -0.73, "Cl11": -0.86, "Ta12": 1.23, "Br13": -0.68, "Br14": -0.51, "Br15": -0.69, "Br16": -0.67}, "work_function_eV": {"clean": 4.01, "with_it": 4.85}, "d_band_centre_of_the_bonded_atoms_when_clean_eV": 0.47, "largest_move_of_a_slab_atom_Å": 0.15, "wavenumbers_cm-1": "432i 31 31 34 45 56 57 66 73 81 86 92 96 100 102 113 121 128 135 147 152 163 169 174 188 208 215 240 256 287 312 514 605 648 699 785 836 1180 1221 1331 1392 1397 2900 2924 2997 3008 3107 3172"}}, "notes": ["Whatever has over nine atoms other than H is in a wider cell than the rest. Each energy is taken against its own cell's clean slab."], "run_times": ["a search for a fragment's poses with the learned potential PET-MAD (123 atoms): 819 s on 16 vCPUs (AMD EPYC).", "a search for a step's saddles with the learned potential PET-MAD (128 atoms): 4,604 s on 16 vCPUs (AMD EPYC).", "rev-vdW-DF2 search for a saddle and its ends in our DFT code, with the learned potential PET-MAD choosing the steps (128 atoms): 8,764 s on 16 vCPUs (Intel Xeon).", "rev-vdW-DF2 relaxation of a slab in our DFT code (112 atoms): 74 s on 16 vCPUs (AMD EPYC).", "rev-vdW-DF2 single point on a slab in our DFT code, with a search for lower electronic states, 2 runs (112 atoms): 47 to 357 s each on 16 vCPUs (AMD EPYC, Intel Xeon).", "r²SCAN+rVV10 single point on a slab in our DFT code, with a search for lower electronic states, 2 runs (112 to 128 atoms): 154 to 260 s each on 16 vCPUs (AMD EPYC).", "optB88-vdW single point on a slab in our DFT code, with a search for lower electronic states, 2 runs (112 to 128 atoms): 84 to 225 s each on 16 vCPUs (AMD EPYC, Intel Xeon).", "RPBE single point on a slab in our DFT code, with a search for lower electronic states, 2 runs (112 to 128 atoms): 47 to 296 s each on 16 vCPUs (AMD EPYC, Intel Xeon).", "searches for saddles and their ends with a learned potential, and not DFT (128 atoms): 36 s on one shared H100.", "rev-vdW-DF2 single point on a slab in our DFT code, with a search for lower electronic states (128 atoms): 354 s on 32 vCPUs (AMD EPYC).", "rev-vdW-DF2 force constants of an adsorbate by finite differences in our DFT code, 3 runs (128 atoms): 1,126 to 3,072 s each on 16 vCPUs (AMD EPYC, Intel Xeon)."]}